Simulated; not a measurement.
{"formula": "BaLa2WO7", "space_group": "P2_1/c", "property": "electric field gradients and quadrupole couplings", "method": {"name": "r²SCAN", "program": "dft", "known_error": "In our tests on 74 crystals, 83 quadrupole couplings of various elements lay typically 10% from the measured ones, and within 25% four times in five, though small ones can be far off."}, "notes": ["The gradients are for atoms at rest. Vzz is the tensor's principal value of largest size. A coupling is the size of eQVzz/h, for the isotope's tabulated quadrupole moment Q (Stone, IAEA, INDC(NDS)-0833, 2021). A site's number counts its element's sites in the structure's order.", "Spin–orbit coupling is left out, which can move the gradients at and beside W. In our tests it moved some heavy elements' by next to nothing, and Bi's in Bi₂Se₃ by over half.", "We haven't compared a gradient at W with measurement, so the known error doesn't cover it.", "The remaining notes are on the crystal's structure and ground state.", "In a wide-gap oxide of Ti, V, Nb, Ta, Mo or W, the gap in r²SCAN is typically 0 to 15% below the measured edge of absorption, by our tests."], "caution": "Some of these results are doubtful; see the notes after them.", "structure": {"cell": {"a": 8.906, "b": 5.84, "c": 12.882, "beta": 105.07}, "sites": [["Ba", "4e", 0.0177, 0.0173, 0.3654], ["La", "4e", 0.3042, 0.5127, 0.4162], ["La", "4e", 0.4332, 0.0176, 0.6319], ["W", "4e", 0.2182, 0.0264, 0.1616], ["O", "4e", 0.0045, 0.0262, 0.1572], ["O", "4e", 0.1932, 0.2383, 0.0418], ["O", "4e", 0.2051, 0.7306, 0.5692], ["O", "4e", 0.2423, 0.1891, 0.7479], ["O", "4e", 0.2649, 0.6458, 0.7927], ["O", "4e", 0.4425, 0.047, 0.1784], ["O", "4e", 0.4948, 0.2381, 0.4901]], "relaxed_in": "r²SCAN", "starting_structure": "a calculated one from the Materials Project"}, "values": {"sites": {"Ba": {"Vzz_1e21_V_per_m2": 9.58, "asymmetry": 0.76, "isotope": "137Ba", "quadrupole_coupling_size_MHz": 54.7, "highest_NQR_line_MHz": 29.8}, "La1": {"Vzz_1e21_V_per_m2": -8.48, "asymmetry": 0.77, "Vzz_axis": "at 52° to its shortest bond (to O)", "isotope": "139La", "quadrupole_coupling_size_MHz": 42.3, "highest_NQR_line_MHz": 8.48}, "La2": {"Vzz_1e21_V_per_m2": -13.5, "asymmetry": 0.39, "Vzz_axis": "at 28° to its shortest bond (to O)", "isotope": "139La", "quadrupole_coupling_size_MHz": 67.2, "highest_NQR_line_MHz": 14.2}, "W": {"Vzz_1e21_V_per_m2": -6.73, "asymmetry": 0.38}, "O1": {"Vzz_1e21_V_per_m2": -1.23, "asymmetry": 0.5, "isotope": "17O", "quadrupole_coupling_size_MHz": 0.763, "highest_NQR_line_MHz": 0.219}, "O2": {"Vzz_1e21_V_per_m2": 1.52, "asymmetry": 0.75, "isotope": "17O", "quadrupole_coupling_size_MHz": 0.939, "highest_NQR_line_MHz": 0.259}, "O3": {"Vzz_1e21_V_per_m2": -1.27, "asymmetry": 0.31, "isotope": "17O", "quadrupole_coupling_size_MHz": 0.787, "highest_NQR_line_MHz": 0.232}, "O4": {"Vzz_1e21_V_per_m2": 1.74, "asymmetry": 0.65, "isotope": "17O", "quadrupole_coupling_size_MHz": 1.08, "highest_NQR_line_MHz": 0.302}, "O5": {"Vzz_1e21_V_per_m2": 0.79, "asymmetry": 0.88, "isotope": "17O", "quadrupole_coupling_size_MHz": 0.488, "highest_NQR_line_MHz": 0.132}, "O6": {"Vzz_1e21_V_per_m2": -1.28, "asymmetry": 0.76, "isotope": "17O", "quadrupole_coupling_size_MHz": 0.791, "highest_NQR_line_MHz": 0.217}, "O7": {"Vzz_1e21_V_per_m2": 1.27, "asymmetry": 0.32, "isotope": "17O", "quadrupole_coupling_size_MHz": 0.787, "highest_NQR_line_MHz": 0.232}}}, "ground_state": {"method": "r²SCAN", "program": "dft", "energy_above_hull_meV_per_atom": 0, "magnetic_order": "none"}, "notes_on_the_results": {"notes": ["Where the asymmetry is near 1, Vzz's sign and axis say little."]}, "run_times": {"this_property": ["r²SCAN single point with electric field gradients (44 atoms, 72 k-points): 30 s on 16 vCPUs (AMD EPYC)."]}}